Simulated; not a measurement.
{"formula": "CsHg2VCl8", "space_group": "P-1", "property": "refractive index and optical absorption", "method": {"name": "r²SCAN+rVV10 by independent particles, moved to HSE06's gap, without excitons, local fields, phonons or spin–orbit coupling", "program": "dft", "known_error": "We have no test on magnets, and in our tests on 54 other crystals with direct gaps over 1.2 eV, it missed the refractive index measured below the gap by 3% on average."}, "notes": ["The onsets share the error of HSE06's gap. In our tests on 44 magnetic insulators of 3d metals, HSE06 missed the measured gap, mostly an edge of absorption, by 0.7 eV on average, and was usually too wide.", "The remaining notes are on the crystal's structure and ground state.", "Without a U, the gap in r²SCAN+rVV10 of a compound with moments on an open d shell can be several times too narrow.", "r²SCAN+rVV10 can choose the wrong magnetic order, or give one to a crystal that really has none."], "caution": "Some of these results are doubtful; see the notes after them.", "structure": {"cell": {"a": 6.389, "b": 6.755, "c": 8.061, "alpha": 79.4, "beta": 83.34, "gamma": 86.97}, "sites": [["Cs", "1a", 0, 0, 0], ["Hg", "2i", 0.5018, 0.5318, 0.2354], ["V", "1g", 0, 0.5, 0.5], ["Cl", "2i", 0.0736, 0.5455, 0.7735], ["Cl", "2i", 0.1825, 0.7896, 0.3773], ["Cl", "2i", 0.3246, 0.2948, 0.4769], ["Cl", "2i", 0.4724, 0.2347, 1.0358]], "relaxed_in": "r²SCAN+rVV10", "starting_structure": "a calculated one from the Alexandria database"}, "values": {"refractive_index_at_long_wavelengths": 1.82, "electronic_permittivity": 3.32, "refractive_index_at_589_nm": 1.86, "refractive_index_at_589_nm_by_polarisation": {"at 26° from b": 1.8, "at 34° from a": 1.85, "at 47° from c": 1.94}, "birefringence_at_long_wavelengths": 0.121, "birefringence_at_589_nm": 0.135, "abbe_number": 27, "onset_of_direct_absorption_at_1_per_μm_eV": 4.08, "onset_above_band_gap_eV": 1.07, "onset_of_direct_absorption_at_10_per_μm_eV": 4.41, "direct_absorption_at_589_nm_per_μm": 0, "efficiency_of_an_ideal_solar_cell_0.5_μm_thick_by_direct_absorption_percent": 0.5}, "ground_state": {"method": "r²SCAN+rVV10", "program": "dft", "energy_above_hull_meV_per_atom": 39, "magnetic_order": "antiferromagnetic"}, "notes_on_the_results": {"notes": ["Every transition is moved up by 1.94 eV, which makes the least direct gap 3.02 eV, as in HSE06. That is also its band gap, to within 0.02 eV.", "The transition across r²SCAN+rVV10's least direct gap is forbidden or nearly so: its Kane energy 2|p|²/m is under 0.01 eV. No transition at that point up to 3.0 eV higher has a mean Kane energy of 1 eV.", "Direct absorption that is under 1 per μm, but can still matter in a thick piece, begins at the least direct gap of 3.02 eV.", "Some polarisation reaches 1 per μm at 3.04 eV, but from 3.10 to 4.00 eV none does, and only at 4.25 eV do they all. The first polarisation lies at 11° from b and the last at 22° from b, 29° apart. In between, the strongest absorption falls back to 0.00 per μm, at 3.38 eV.", "Up to 10 eV, the mean ε₂, smoothed by 0.1 eV, has peaks of 1.4 at 4.6 eV and 3.0 at 7.6 eV.", "Sunlight (AM1.5G) offers 1.8 mA/cm² above the band gap of 3.01 eV, of which a film 500 nm thick on a mirror, with no reflection at its front, absorbs 0.2. With only the radiative loss of a perfect absorber with that gap, a film's efficiency would be 0.5%. That is as uncertain as the absorption near the edge.", "The shift exceeds the gap that it corrects, so the strength of the absorption near the edge is uncertain. Where that absorption is strong, the index is uncertain too, even at long wavelengths. In a magnet one shift for all transitions is crude, and those within an ion's own shell, which colour many such crystals, are missing. If p, d or f levels of Hg form a band edge, spin–orbit coupling mixes them, which can brighten a weak or forbidden transition, though not one that parity forbids, and can shrink the spread between polarisations.", "A weaker band lies below the main absorption, and the onset at 1 per μm may be either's.", "The remaining notes are on the crystal's structure and ground state.", "The crystal's relaxation moved far from the starting structure."]}, "run_times": {"this_property": ["HSE06 single point with band energies (24 atoms, 12 k-points, bands at 6 k-points, spin-polarised): 65 s on 32 vCPUs (Intel Xeon).", "r²SCAN+rVV10 single point with independent-particle optics (24 atoms, 60 k-points, 30-point k-mesh for the optics, 248 bands, k·p interpolation between the k-points, spin-polarised): 1.9 min on 16 vCPUs (Intel Xeon).", "r²SCAN+rVV10 single point with independent-particle optics (24 atoms, 60 k-points, 1 k-point for the optics, 47 empty bands, spin-polarised): 2.2 min on 16 vCPUs (Intel Xeon).", "Together these used 1.7 vCPU-hours."]}}